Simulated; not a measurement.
{"material": "amorphous SiO₂/largely crystalline HfO₂ with an oxide layer of 50% Nb and 50% Sc", "family": "dipole layers between amorphous silica and largely crystalline hafnia", "design": {"dopant": "Sc", "codopant": "Nb", "share": 50}, "added_cations_1e14_per_cm2": {"Nb": 3.63, "Sc": 3.63}, "method": "Learned potentials made this structure. NEP89 quenched the two films, and PET-MAD relaxed them, and then, with every mass set to 25 u, melted the middle of the stack at 5000 K, held it at 3200 K for 4.5 ps, cooled it to 1400 K in 9 ps and then to 100 K, and relaxed it. r²SCAN at 500 eV (PAW, Γ point, dipole correction) then relaxed it for up to 12 steps, towards 0.12 eV/Å. Atoms tagged 0 stayed where the potentials put them, and those tagged 2 moved as one body. The undoped stacks' and crystalline oxides' values were calculated beforehand in the DFT code, with the same PAW files. A threshold shift is the vacuum step of a blank, which is the same stack with a layer of HfO₂, less this stack's.", "check_against_measurements": "This method missed its check: for six elements, differences between mean shifts were 0.32 V off, where 0.25 was allowed and predicting no change gives 0.44. That supports a large change's direction, and not its size. The other quantities are unchecked. No measured shift was compared for Nb. Measured with Sc alone, in other stacks: −0.05 V for a whole film of its oxide, with fixed charge taken out (Adachi et al., ECS Transactions 11(4), 157, 2007).", "limits": "There is no silicon channel, gate metal or fixed charge, and the layer was put at the interface by hand. The potentials have no explicit long-range electrostatics. PET-MAD's energies favour large dipoles more than r²SCAN's do, so it probably exaggerates differences between layers. The slab's free faces can set its gap. The melt's height is fixed by an assumed volume for each oxide, which the added thickness mostly repeats.", "note": "This is one small glass. Its step scatters from glass to glass by 0.6 to 1.2 V, depending on the layer, so only the mean of many is a prediction. A state's shares are as the DFT code divides it among the atoms, and another division would give other shares.", "zero_of_the_shifts": "The blank only adds HfO₂ to HfO₂, which should shift nothing, yet its vacuum step lies 0.26 ± 0.05 V from that of the stack with no layer, for an unknown cause. So the zero of these shifts is unsure by about that much, and those from the blank were mostly more negative than the measured ones. This layer's mean shift is negative from the blank and positive from the stack with no layer, so the calculation doesn't show which way it moves a threshold.", "threshold_shift_of_all_cells_V": {"mean": -0.1, "standard_error": 0.065, "cells": 128, "mean_from_the_stack_with_no_layer": 0.164}, "r2SCAN": {"vacuum_step_hafnia_less_silica_eV": -1.65, "slab_gap_eV": 3.617, "highest_filled_state_shares": {"O": 0.95, "Si": 0.04, "Hf": 0.0, "Sc": 0.01, "Nb": 0.0}, "lowest_empty_state_shares": {"O": 0.3, "Si": 0.01, "Hf": 0.02, "Sc": 0.01, "Nb": 0.66}, "threshold_shift_V": 0.548, "largest_force_left_eV_per_angstrom": 1.227, "dopants": {"Nb": {"effective_coordination_number": 4.69, "oxygen_bond_angstrom": 1.926, "share_of_its_oxygens_on_Si": 0.22, "share_of_its_oxygens_on_Hf": 0.5}, "Sc": {"effective_coordination_number": 5.07, "oxygen_bond_angstrom": 2.09, "share_of_its_oxygens_on_Si": 0.35, "share_of_its_oxygens_on_Hf": 0.55}}, "Si_O_Si_bridges": 43, "oxygens_on_one_Si": 10, "O_O_bonds": 0}, "structure_from_the_learned_potentials": {"cell_angstrom": [10.5, 10.5, 29.0], "elements": "O Si O Si O O Si Si O Si O Si O O O O Si O O O O Si Si O O O Si O O O O O Si O O O O Si O O O O Si O O Si Si Si O O O Si O O Si O O O O O O Si Si O O O O O Si Si Si Si O O O O O Hf O Hf O Hf O O O O Hf O O O Hf O O O Hf Hf O O O O O Hf O O O Hf O O O O O Hf Hf Hf Hf Hf Hf O O Hf O O O O Hf Hf O Hf O O Hf O Hf O O O O Hf Hf Hf O O O O Sc O O Sc O O O O O O O Nb Nb O Sc O O Sc Nb O O Nb O O", "tags": "110001111000001110101000011001101010100010010100000011001001111111111100121211121111221212211211111221221222122112122122212212122222111122121211111111111111111111111111", "positions_angstrom": [[1.695, 0.683, 13.71], [6.021, 2.504, 10.888], [5.775, 4.204, 5.414], [0.482, 7.724, 6.057], [7.397, 4.171, 7.424], [2.662, 3.664, 9.827], [5.177, 10.445, 10.129], [2.794, 0.341, 14.864], [4.875, 3.595, 11.085], [7.151, 4.893, 5.977], [1.87, 5.605, 8.293], [2.647, 4.184, 8.303], [4.549, 8.046, 6.315], [10.038, 4.964, 7.289], [6.76, 2.551, 9.461], [7.519, 5.496, 10.39], [6.413, 6.586, 9.745], [0.224, 9.252, 5.513], [7.63, 7.702, 9.579], [6.677, 8.81, 7.428], [5.351, 1.071, 11.245], [1.114, 0.074, 5.966], [10.056, 5.0, 5.658], [2.691, 8.866, 8.218], [0.391, 0.531, 7.334], [10.25, 9.596, 11.385], [3.291, 3.914, 11.315], [0.072, 7.45, 7.633], [1.223, 1.496, 5.184], [10.108, 5.708, 9.776], [6.142, 1.854, 15.883], [8.544, 4.627, 5.153], [2.995, 9.895, 9.418], [0.797, 4.043, 5.177], [2.592, 2.871, 12.371], [3.434, 2.932, 5.469], [6.675, 10.084, 9.688], [5.918, 7.465, 6.946], [4.088, 4.281, 7.568], [10.306, 6.548, 5.175], [1.804, 7.883, 11.861], [8.363, 1.619, 7.519], [0.286, 5.98, 8.313], [8.925, 4.73, 12.315], [2.669, 10.062, 6.019], [7.551, 3.905, 12.845], [9.507, 0.617, 8.141], [7.537, 9.067, 8.774], [5.611, 6.534, 8.239], [2.092, 7.518, 6.006], [8.942, 9.605, 8.246], [4.738, 3.371, 6.371], [7.244, 2.667, 11.914], [9.819, 1.093, 9.641], [7.131, 2.637, 7.909], [1.788, 3.089, 7.431], [0.341, 1.684, 11.826], [5.706, 2.26, 7.142], [6.842, 6.506, 6.009], [4.297, 2.887, 17.947], [4.054, 9.285, 10.597], [0.301, 0.477, 10.76], [0.282, 8.246, 12.14], [5.302, 6.869, 10.823], [3.092, 5.38, 11.872], [1.73, 0.116, 10.059], [3.05, 6.248, 15.613], [4.17, 0.444, 8.923], [1.315, 2.128, 13.028], [9.024, 5.836, 10.998], [1.808, 2.898, 5.793], [3.081, 8.616, 6.653], [1.962, 0.554, 16.284], [2.12, 9.074, 23.843], [7.447, 3.025, 17.945], [5.62, 9.071, 23.839], [5.499, 8.037, 19.981], [0.419, 6.783, 19.786], [9.408, 8.608, 16.563], [3.87, 2.674, 23.405], [5.731, 2.891, 19.925], [3.986, 1.647, 19.703], [0.333, 10.493, 18.294], [2.154, 5.561, 20.191], [3.873, 4.144, 22.014], [7.372, 4.142, 22.023], [5.728, 4.375, 18.49], [2.128, 6.63, 23.787], [1.991, 8.063, 19.462], [0.369, 4.146, 22.026], [7.369, 2.669, 23.409], [5.63, 4.51, 16.037], [5.649, 0.327, 20.202], [9.119, 6.63, 23.794], [3.825, 6.934, 19.644], [0.388, 1.502, 19.705], [3.851, 1.536, 14.708], [9.352, 8.045, 19.572], [9.156, 5.547, 20.183], [2.123, 3.822, 23.835], [7.374, 1.417, 21.823], [4.308, 2.94, 15.964], [3.878, 6.672, 21.829], [0.362, 1.42, 21.828], [3.96, 8.28, 17.838], [5.622, 5.261, 22.311], [0.367, 9.392, 22.029], [7.373, 6.67, 21.832], [9.085, 0.278, 20.145], [3.868, 9.392, 22.022], [9.118, 3.821, 23.843], [9.187, 4.266, 18.471], [2.147, 4.214, 18.31], [3.871, 7.923, 23.416], [2.256, 9.695, 18.153], [0.37, 7.925, 23.422], [9.12, 5.262, 22.319], [2.152, 0.287, 20.106], [5.621, 1.378, 23.775], [7.37, 7.922, 23.419], [3.869, 1.417, 21.823], [9.136, 2.802, 19.883], [7.372, 9.389, 22.024], [5.621, 6.628, 23.788], [8.899, 9.584, 18.284], [0.368, 2.674, 23.413], [3.952, 0.281, 18.224], [5.621, 0.006, 22.306], [0.372, 6.672, 21.837], [9.118, 9.073, 23.847], [2.118, 0.009, 22.312], [5.617, 3.82, 23.836], [7.366, 6.969, 19.695], [7.464, 5.513, 18.277], [2.249, 2.798, 19.727], [0.445, 5.44, 18.245], [2.118, 1.382, 23.779], [9.118, 0.009, 22.312], [7.392, 1.659, 19.725], [2.123, 5.262, 22.313], [2.323, 3.455, 16.411], [9.116, 1.379, 23.786], [0.375, 2.819, 18.085], [5.656, 5.57, 20.14], [5.633, 9.5, 18.587], [0.276, 6.148, 15.314], [6.265, 4.779, 13.23], [3.76, 7.177, 12.01], [7.314, 0.363, 18.186], [8.006, 6.108, 14.767], [9.178, 1.188, 16.138], [4.876, 7.112, 13.865], [9.605, 7.118, 11.82], [0.537, 3.007, 14.189], [0.108, 8.582, 13.763], [7.864, 2.439, 16.046], [3.898, 7.734, 15.817], [7.266, 8.357, 18.261], [0.643, 2.167, 16.159], [9.307, 3.926, 16.374], [5.718, 7.256, 16.217], [9.676, 4.733, 14.555], [0.244, 7.945, 15.513], [1.734, 8.389, 16.571], [3.452, 9.374, 14.795], [6.192, 5.994, 14.815], [3.891, 5.414, 18.28], [8.123, 3.265, 14.252]]}, "structure_after_r2SCAN": {"cell_angstrom": [10.5, 10.5, 29.0], "elements": "O Si O Si O O Si Si O Si O Si O O O O Si O O O O Si Si O O O Si O O O O O Si O O O O Si O O O O Si O O Si Si Si O O O Si O O Si O O O O O O Si Si O O O O O Si Si Si Si O O O O O Hf O Hf O Hf O O O O Hf O O O Hf O O O Hf Hf O O O O O Hf O O O Hf O O O O O Hf Hf Hf Hf Hf Hf O O Hf O O O O Hf Hf O Hf O O Hf O Hf O O O O Hf Hf Hf O O O O Sc O O Sc O O O O O O O Nb Nb O Sc O O Sc Nb O O Nb O O", "tags": "110001111000001110101000011001101010100010010100000011001001111111111100121211121111221212211211111221221222122112122122212212122222111122121211111111111111111111111111", "positions_angstrom": [[2.091, 1.045, 13.804], [6.108, 2.54, 10.901], [5.775, 4.204, 5.414], [0.482, 7.724, 6.057], [7.397, 4.171, 7.424], [2.75, 3.726, 9.82], [5.2, 10.498, 10.137], [3.431, 0.874, 14.652], [5.043, 3.727, 10.995], [7.151, 4.893, 5.977], [1.87, 5.605, 8.293], [2.647, 4.184, 8.303], [4.549, 8.046, 6.315], [10.038, 4.964, 7.289], [6.84, 2.525, 9.471], [7.563, 5.52, 10.403], [6.464, 6.583, 9.712], [0.224, 9.252, 5.513], [7.689, 7.681, 9.529], [6.677, 8.81, 7.428], [5.389, 1.13, 11.249], [1.114, 0.074, 5.966], [10.056, 5.0, 5.658], [2.691, 8.866, 8.218], [0.391, 0.531, 7.334], [10.286, 9.655, 11.365], [3.462, 4.024, 11.249], [0.072, 7.45, 7.633], [1.223, 1.496, 5.184], [10.141, 5.721, 9.772], [6.63, 2.185, 15.927], [8.544, 4.627, 5.153], [3.023, 9.902, 9.408], [0.797, 4.043, 5.177], [2.821, 2.885, 12.2], [3.434, 2.932, 5.469], [6.682, 10.059, 9.72], [5.918, 7.465, 6.946], [4.088, 4.281, 7.568], [10.306, 6.548, 5.175], [1.873, 7.907, 11.438], [8.363, 1.619, 7.519], [0.286, 5.98, 8.313], [9.062, 4.767, 12.237], [2.669, 10.062, 6.019], [7.739, 3.939, 12.878], [9.507, 0.617, 8.141], [7.537, 9.067, 8.774], [5.611, 6.534, 8.239], [2.092, 7.518, 6.006], [8.942, 9.605, 8.246], [4.738, 3.371, 6.371], [7.306, 2.728, 11.955], [9.853, 1.129, 9.635], [7.131, 2.637, 7.909], [1.788, 3.089, 7.431], [0.486, 1.687, 11.86], [5.706, 2.26, 7.142], [6.842, 6.506, 6.009], [4.812, 3.627, 17.797], [4.083, 9.334, 10.61], [0.358, 0.527, 10.741], [0.425, 8.288, 11.996], [5.373, 6.929, 10.78], [3.202, 5.446, 11.899], [1.775, 0.16, 10.032], [3.001, 7.1, 15.068], [4.198, 0.454, 8.918], [1.526, 2.302, 12.923], [9.076, 5.899, 10.977], [1.808, 2.898, 5.793], [3.081, 8.616, 6.653], [2.891, 1.281, 16.15], [2.866, 9.79, 23.55], [8.04, 3.704, 17.766], [6.366, 9.788, 23.546], [6.247, 8.74, 19.653], [1.144, 7.471, 19.484], [10.252, 9.024, 16.361], [4.617, 3.39, 23.112], [6.402, 3.596, 19.67], [4.68, 2.354, 19.462], [1.094, 11.203, 18.007], [2.878, 6.25, 19.905], [4.619, 4.86, 21.721], [8.118, 4.859, 21.73], [6.365, 5.069, 18.18], [2.875, 7.347, 23.494], [2.719, 8.746, 19.206], [1.116, 4.863, 21.733], [8.116, 3.386, 23.116], [6.066, 4.941, 15.901], [6.437, 1.024, 19.903], [9.866, 7.346, 23.501], [4.54, 7.627, 19.353], [1.104, 2.196, 19.436], [4.452, 2.041, 14.334], [10.086, 8.758, 19.213], [9.872, 6.263, 19.878], [2.87, 4.538, 23.542], [8.12, 2.134, 21.53], [4.866, 3.305, 15.769], [4.625, 7.388, 21.536], [1.109, 2.137, 21.535], [4.664, 8.982, 17.532], [6.369, 5.977, 22.018], [1.114, 10.108, 21.736], [8.119, 7.386, 21.539], [9.788, 0.976, 19.818], [4.615, 10.108, 21.729], [9.864, 4.537, 23.55], [9.891, 4.938, 18.156], [2.861, 4.842, 18.024], [4.618, 8.639, 23.123], [2.999, 10.373, 17.909], [1.116, 8.642, 23.13], [9.866, 5.978, 22.026], [2.884, 0.979, 19.839], [6.368, 2.094, 23.482], [8.116, 8.638, 23.126], [4.615, 2.133, 21.53], [9.841, 3.522, 19.593], [8.118, 10.106, 21.732], [6.368, 7.344, 23.496], [9.687, 10.284, 17.86], [1.115, 3.39, 23.12], [4.721, 0.973, 17.998], [6.367, 0.722, 22.013], [1.118, 7.389, 21.544], [9.864, 9.789, 23.554], [2.865, 0.725, 22.019], [6.364, 4.536, 23.543], [8.117, 7.682, 19.356], [8.166, 6.197, 17.959], [2.906, 3.483, 19.515], [1.15, 6.113, 17.945], [2.865, 2.098, 23.487], [9.865, 0.726, 22.02], [8.086, 2.358, 19.46], [2.869, 5.979, 22.02], [2.948, 4.04, 16.11], [9.862, 2.095, 23.493], [1.091, 3.503, 17.83], [6.355, 6.276, 19.819], [6.36, 10.2, 18.271], [0.477, 6.408, 15.255], [6.46, 4.843, 13.251], [3.826, 7.275, 11.887], [8.069, 1.153, 17.773], [8.298, 6.398, 14.433], [9.875, 1.489, 16.099], [5.15, 7.453, 13.646], [9.701, 7.174, 11.806], [0.853, 3.336, 13.997], [0.653, 8.623, 13.618], [8.405, 2.643, 16.086], [4.308, 8.3, 15.554], [7.998, 9.102, 17.921], [1.254, 2.688, 15.96], [9.835, 4.174, 16.151], [6.037, 7.538, 15.99], [9.971, 5.022, 14.321], [1.009, 8.137, 15.364], [2.45, 9.108, 16.356], [4.18, 9.937, 14.556], [6.502, 6.349, 14.538], [4.535, 6.158, 17.953], [8.466, 3.407, 14.236]]}, "run_times": ["melt and quench of 2 cells with the learned potential PET-MAD, 64 runs (168 atoms): 2,104 to 5,550 s each on 4 vCPUs (AMD EPYC, Intel Xeon).", "r²SCAN relaxation, 128 runs (168 atoms): 101 to 1,248 s each on 16 vCPUs (AMD EPYC, Intel Xeon).", "HSE06 single point, 4 runs (168 atoms): 422 to 907 s each on 16 vCPUs (AMD EPYC, Intel Xeon)."]}